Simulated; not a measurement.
{"formula": "Cs3Pr2PmS6", "space_group": "C2/m", "property": "point defect", "of": {"defect": "interstitial H"}, "method": {"name": "r²SCAN+rVV10 supercell at one k-point, searched from several starting structures in PBEsol, corrected for its size, and set against HSE06's band edges", "program": "VASP 6.6.1, with our DFT code for the band edges and the permittivity, and pydefect 0.10.1 for the correction", "known_error": "Hydrogen's levels were 0.07 eV from measured ones on average in eight semiconductors, though in wide gaps it came out deep where a shallow state is also seen; formation energies were 0.5 eV off for Schottky and Frenkel pairs, nearly all in halides, and a like calculation of neutral oxygen vacancies was 0.8 eV off."}, "notes": ["Charges from +1 to −1 were calculated, in a supercell of 48 atoms whose images lie 11.9 Å apart. There, at one mean-value k-point, away from Γ, VASP relaxed twelve defect structures with PBEsol, and then, with r²SCAN+rVV10, the best at each charge that the defect held. A relaxation stops, often at its first step in the second functional, once it is predicted to gain under 4 meV more in the first or 8 meV in the second, and that gain is counted. One that runs out of steps may have up to 50 meV left. The size correction (after Kumagai and Oba) uses a static permittivity of 8.7 to 14.4 by axis.", "Only its likeliest places were calculated, so a lower one may have been missed. Only the nearest neighbours are listed, so longer bonds may be left out. HSE06 often makes so wide a gap too narrow, by a few tenths of an eV or, in the widest, by over 2 eV, so levels may lie further from one edge or both than is given, and one just inside the true gap may be missed. The edges' error also passes into the formation energies of charged states, and of those with a shallow or localised carrier.", "The remaining notes are on the crystal's structure and ground state.", "Pr and Pm are calculated as trivalent, with their 4f electrons held in the core, so those moments and levels are left out. Their PAW files are pslibrary's, regenerated with an added f projector that was set by agreement with VASP.", "The gap in r²SCAN+rVV10 is usually too narrow, but the 4f levels that are left out, above all Pr's and Tb's, can really lie inside a wide gap, and make the real one narrower still."], "structure": {"cell": {"a": 7.309, "b": 12.66, "c": 8.42, "beta": 106.81}, "sites": [["Cs", "2a", 0, 0, 0], ["Cs", "4g", 0, 0.3327, 0], ["Pr", "4h", 0, 0.1667, 0.5], ["Pm", "2d", 0, 0.5, 0.5], ["S", "4i", 0.2336, 0, 0.6893], ["S", "8j", 0.2278, 0.3352, 0.6891]], "relaxed_in": "r²SCAN+rVV10", "starting_structure": "a calculated one from the Alexandria database"}, "values": {"host_band_gap_eV": 3.0, "stable_charges": [1, -1], "transition_levels": [{"charges": "+1/-1", "above_valence_band_eV": 2.07, "below_conduction_band_eV": 0.93}], "formation_energy_with_fermi_level_at_valence_band_top_eV": {"+1": -0.2, "-1": 3.94}, "formation_energy_with_fermi_level_in_mid_gap_eV": 1.3, "growth_for_these_energies": {"favours_the_defect": "most", "chemical_potentials_from_elements_at_0_K_eV": {"H": -0.71}, "in_equilibrium_with": ["H₂ gas at 1000 K and 1 bar"]}}, "ground_state": {"method": "r²SCAN+rVV10", "program": "our DFT code", "energy_above_hull_meV_per_atom": 3, "magnetic_order_without_4f_moments": "none"}, "notes_on_the_results": {"notes": ["Aligned by the mean electrostatic potential, HSE06's valence-band top lies 0.38 eV below r²SCAN+rVV10's, and its conduction-band bottom 0.21 eV above r²SCAN+rVV10's, whose gap is 2.41 eV with the supercell's settings. The 4f electrons of Pr and Pm are held in the core, so any band edge, level or trapping that they would bring is left out. Unless it is said below, a deep level stays put while those edges move, so its depth changes by that edge's shift.", "The level (+1/−1) takes more than one electron at once (negative U), and there the charge 0 lies 0.45 eV higher with its electron self-trapped (and its self-interaction taken out).", "At a charge of +1, it has 1 S at 1.37 Å. At a charge of −1, it has 1 Pr at 2.20 Å and 3 Cs at 2.76 Å.", "The following capture's numbers are only for information, and aren't settled, since one of its two states is never stable. At a charge of 0 the defect can capture a hole from the valence-band top, which frees 2.52 eV. The atoms then move, by 4.4 amu^½ Å in mass-weighted distance, and give 1.39 eV to phonons, so the emission peaks at 1.12 eV. Of that relaxation, 0.22 eV is the correction for the cell's size, mostly for the ions' polarisation beyond it. The motion and its forces are only those within the cell. By the forces that set off that motion, the phonons' mean energy is 102 meV, and so the Huang–Rhys factor is 14. That makes the band 0.89 eV wide at half its height in the cold, and 0.91 eV at 300 K. The two states' parabolas cross 0.23 eV up, which is the classical barrier to capture without light. Any error in HSE06's gap passes into these energies. This capture is at the level (+1/0), 2.52 eV above the valence-band top and 0.48 eV below the conduction-band bottom. That isn't among the levels above, since the state at a charge of 0 misses being stable by 0.45 eV where it comes nearest. In that state the electron traps itself. 30% of its orbital is on one S, with 20% on one H, 9% on one Pm, 7% on another S and 7% on one Pr nearby. The first S's bond to H, of 1.37 Å, lengthens by 0.33 Å, its 2 bonds to Pr, of 3.06 to 3.16 Å, shorten by between 0.06 and 0.25 Å, its bond to Pm, of 3.07 Å, shortens by 0.09 Å, and its 3 bonds to Cs, of 3.52 Å, shorten by between 0.00 and 0.10 Å. The S moves 0.21 Å relative to those neighbours.", "With the Fermi level at the valence-band top, the formation energy is 2.31 eV at a charge of 0. By these runs that charge is never stable.", "H₂ is taken as no richer than at 1000 K and 1 bar, and all else is at 0 K. Steam and hydrogen's other gaseous compounds are counted only as solids at 0 K, so in a crystal that hydrogen reduces easily the true formation energy is higher. With the Fermi level less than 0.20 eV above the valence-band top its energy is below zero, so it would form until it had pushed the Fermi level back."]}, "run_times": {"this_property": ["Our DFT code, r²SCAN single point, 2 runs (12 atoms): 15 s (30 k-points) and 28 s (100 k-points) on 4 vCPUs (Intel Xeon).", "Our DFT code, r²SCAN single point with band energies, 2 runs (12 atoms, 30 k-points): 12 s (bands at 77 k-points) and 14 s (bands at 51 k-points) on 16 vCPUs (Intel Xeon).", "Our DFT code, r²SCAN single point with band energies, 2 runs (12 atoms): 18 s (48 k-points, bands at 4 k-points) and 29 s (30 k-points, bands at 36 k-points) on 4 vCPUs (Intel Xeon).", "Our DFT code, HSE06 single point with band energies (12 atoms, 30 k-points, bands at 5 k-points): 2.4 min on 16 vCPUs (AMD EPYC).", "Our DFT code, r²SCAN DFPT Γ-point phonons, permittivity and Born charges with their ground state (12 atoms, 45 k-points, 288-point k-mesh for the field's response in a reduced basis, 336-point k-mesh for the sum of the electric susceptibility): 4.1 min on 16 vCPUs (AMD EPYC).", "pydefect, finite-size charge corrections, 17 runs: 1 to 2 s each on 4 vCPUs (AMD EPYC), summing to 27 s.", "Its runs, timed or not, include those on the perfect crystal, and any on an element, but not those behind its hull of competing phases."]}}